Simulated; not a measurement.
{"formula": "Ti2NiPtSn2", "space_group": "Pm", "property": "band gap under pressure", "method": {"name": "r²SCAN, from cells of slightly less and more volume with the shape and atoms relaxed, at 0 K", "program": "dft", "known_error": "In our tests of r²SCAN on nine mostly stiff crystals without moments, the gap's dE/d ln V was on average 1.0 eV from the measured one and its dE/dP 7 meV per GPa, though a soft crystal's error per GPa can be many times that."}, "notes": ["The slopes leave out spin–orbit coupling, which can change them.", "The remaining notes are on the crystal's structure and ground state.", "In an intermetallic compound, boride, carbide or silicide of a transition metal, the gap in r²SCAN can be too wide as well as too narrow."], "caution": "Some of these results are doubtful; see the notes after them.", "structure": {"cell": {"a": 7.426, "b": 4.276, "c": 14.199, "beta": 99.83}, "sites": [["Ti", "1a", 0, 0, 0], ["Ti", "1a", 0.2443, 0, 0.7514], ["Ti", "1a", 0.4924, 0, 0.502], ["Ti", "1a", 0.7455, 0, 0.2429], ["Ti", "1b", 0.0009, 0.5, 0.5023], ["Ti", "1b", 0.2437, 0.5, 0.2429], ["Ti", "1b", 0.4983, 0.5, 0.0023], ["Ti", "1b", 0.7536, 0.5, 0.7538], ["Ni", "1a", 0.1845, 0, 0.5647], ["Ni", "1a", 0.6855, 0, 0.0619], ["Ni", "1a", 0.9387, 0, 0.8153], ["Ni", "1b", 0.1849, 0.5, 0.0607], ["Pt", "1a", 0.431, 0, 0.3083], ["Pt", "1b", 0.4354, 0.5, 0.8145], ["Pt", "1b", 0.6852, 0.5, 0.5655], ["Pt", "1b", 0.9346, 0.5, 0.3087], ["Sn", "1a", 0.1232, 0, 0.3817], ["Sn", "1a", 0.3694, 0, 0.1159], ["Sn", "1a", 0.6367, 0, 0.88], ["Sn", "1a", 0.8852, 0, 0.6315], ["Sn", "1b", 0.1141, 0.5, 0.878], ["Sn", "1b", 0.36, 0.5, 0.6233], ["Sn", "1b", 0.622, 0.5, 0.3751], ["Sn", "1b", 0.8705, 0.5, 0.1159]], "relaxed_in": "r²SCAN", "starting_structure": "a calculated one from the Open Quantum Materials Database"}, "values": {"gap_slope_with_pressure_meV_per_GPa": 0.1, "gap_slope_with_log_volume_eV": -0.02, "least_direct_gap_slope_with_log_volume_eV": -0.33, "hydrostatic_bulk_modulus_GPa": 143}, "ground_state": {"method": "r²SCAN", "program": "dft", "energy_above_hull_meV_per_atom": 16, "band_gap_eV": 0.47, "band_gap_with_spin_orbit_eV": 0.39, "magnetic_order": "none"}, "notes_on_the_results": {"notes": ["With 2% less and more volume (steps of 0.02 in ln V), and the shape and atoms relaxed, the pressure changes by +2.98 and −2.72 GPa, which is a bulk modulus of 143 GPa. Each 1% of volume changes a by 0.33%, b by 0.34% and c by 0.34%, and the angles too.", "The r²SCAN gap changes by 0 meV when squeezed and by −1 meV when stretched, so dE/d ln V is −0.02 eV and dE/dP is 0.1 meV per GPa.", "The least direct gap changes by +6 meV when squeezed and by −7 meV when stretched, so its dE/d ln V is −0.33 eV and its dE/dP is 2.3 meV per GPa.", "A slope of under 1 eV in the volume is within the method's error, so even its sign is unsure."]}, "run_times": {"this_property": ["r²SCAN relaxation in a fixed cell, 7 runs (24 atoms, 100 k-points): from 40 s to 2.5 min (both of those: 4 steps) on 16 vCPUs, summing to 11 min.", "r²SCAN single point with band energies, 3 runs (24 atoms, 60 k-points, bands at 35 k-points): 30 to 40 s each on 16 vCPUs (Intel Xeon), summing to 1.7 min.", "Together these used 3.4 vCPU-hours."]}}